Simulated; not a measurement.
{"formula": "BaNiNpSe3", "space_group": "Cmcm", "property": "Mössbauer parameters", "of": {"nucleus": "237Np"}, "method": {"name": "r²SCAN+rVV10", "program": "dft", "known_error": "In our tests its isomer shifts missed 6 measured ones by 6 mm/s on average, of a range of 92."}, "notes": ["The parameters are for atoms at rest. They are calculated with harder PAW data than usual. Velocities are for the γ ray of 59.54 keV. The coupling is eQVzz, for the ground level's tabulated quadrupole moment Q of +3886 mb (Stone, IAEA, INDC(NDS)-0833, 2021).", "The isomer shift is against NpAl₂, from the density at the nucleus by a straight line that is fitted to the measured shifts of 6 sites. So few sites, of which only one is in a metal, make the known error itself unsure. The one of Np(VI) was missed by 16 mm/s when it was left out of the fit. We haven't compared this nucleus's calculated couplings with measured ones.", "Spin–orbit coupling is left out, which can move the gradients at and beside Np. In our tests it moved some heavy elements' by next to nothing, and Bi's in Bi₂Se₃ by over half.", "The gradients are those of the magnetic state, whose order, uneven filling of the orbitals or slight distortion can give a site a gradient or an asymmetry that the structure's symmetry forbids.", "The remaining notes are on the crystal's structure and ground state.", "A partly filled 5f shell has several states in r²SCAN, and a calculation can end in one that is up to 0.1 eV per atom above the lowest, with another gap and another ranking of the magnetic orders. In our tests, r²SCAN's volumes for metals with moments on uranium, plutonium or americium ran from 6% too small to 15% too large.", "The ground state's moments on neptunium are the spins alone, without the orbital moments that spin–orbit coupling brings. The real moments on neptunium, and their order, may be quite different, and in many such metals they vanish.", "DFT can miss strong correlation in the 5f bands of neptunium, so the real states at the Fermi level may be quite different.", "Without a U, r²SCAN+rVV10 can turn an insulating sulfide or selenide with moments into a metal, as r²SCAN did GaV₄S₈ in our tests, though most such metals had no gap in HSE06 either.", "r²SCAN+rVV10 can give a metal moments that are too large, or that the real one lacks, and can choose the wrong order."], "caution": "The crystal's structure or ground state is in some doubt; see the notes after the results.", "structure": {"cell": {"a": 4.125, "b": 13.838, "c": 10.701}, "sites": [["Ba", "4c", 0, 0.2589, 0.25], ["Ni", "4c", 0, 0.5339, 0.25], ["Np", "4a", 0, 0, 0], ["Se", "4c", 0, 0.9384, 0.25], ["Se", "8f", 0, 0.3627, 0.5678]], "relaxed_in": "r²SCAN+rVV10", "starting_structure": "a calculated one from the Alexandria database"}, "values": {"sites": {"Np": {"isomer_shift_mm_per_s": 17, "quadrupole_coupling_mm_per_s": null}}}, "ground_state": {"method": "r²SCAN+rVV10", "program": "dft", "energy_above_hull_meV_per_atom": 9, "magnetic_order": "ferrimagnetic", "kind_of_order_is_decided_in_this_method": false}, "notes_on_the_results": {"notes": ["At Np the calculation gives a quadrupole coupling eQVzz of +18.51 mm/s, from Vzz = +9.46 along b and η = 0.53, with Vzz in 10²¹ V/m².", "No quadrupole coupling is given as a value, since the f shell may be partly filled, and this calculation can't be relied on for which of its orbitals are filled.", "No hyperfine field is given, since at Np it usually comes mostly from the 5f electrons' orbital moment, which needs spin–orbit coupling.", "The remaining notes are on the crystal's structure and ground state.", "The magnetic order is undecided, since the lowest states are too close to rank with confidence."]}, "run_times": {"this_property": ["r²SCAN+rVV10 single point with electric field gradients (12 atoms, 648 k-points, spin-polarised, 800 eV cutoff): 14 min on 16 vCPUs (Intel Xeon).", "r²SCAN+rVV10 single point with electric field gradients (12 atoms, 288 k-points, spin-polarised, 800 eV cutoff): 9.4 min on 32 vCPUs (Intel Xeon).", "Together these used 8.9 vCPU-hours."]}}